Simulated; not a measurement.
{"material": "amorphous Hf₉₀Lu₁₀ oxynitride with 50% N", "nominal_atomic_percent": {"Hf": 35.16, "Lu": 3.91, "N": 30.47, "O": 30.47}, "how_its_cells_were_made": "The learned potential PET-MAD-S 1.6 cooled 6 melts of about 98 atoms (starting temperature 4300 to 4500 K) at 95 to 300 K/ps, with its pressure corrected to DFT's, to 45% of their starting temperature, and then to 300 K in a few ps. VASP, in r²SCAN+rVV10 without spin, then relaxed each glass's atoms and volume at 0 K. Springs kept the hot anions from pairing. So fast a quench leaves more disorder than a real glass has, and the composition may really crystallise or unmix.", "cell": "Number 1 of 6. One cell's values scatter about the glass's.", "atoms_in_the_cell": {"Hf": 35, "Lu": 4, "N": 30, "O": 31}, "structure": {"method": "A learned potential's quench, last relaxed in r²SCAN+rVV10 by our DFT code.", "cubic_cell_side_angstrom": 10.841, "positions_angstrom": {"Hf": [[6.94, 3.69, 9.58], [7.15, 6.48, 8.0], [1.99, 3.27, 8.29], [7.16, 4.74, 1.91], [1.85, 9.48, 8.74], [2.65, 0.9, 6.18], [10.2, 5.61, 2.98], [5.01, 2.36, 4.22], [6.58, 1.06, 0.94], [5.09, 4.07, 7.0], [7.2, 1.38, 6.77], [4.73, 9.13, 7.3], [9.65, 1.41, 9.47], [4.01, 6.34, 1.96], [10.44, 10.76, 6.52], [8.24, 0.2, 4.19], [9.72, 2.63, 1.96], [1.57, 1.05, 10.79], [4.68, 1.24, 8.8], [5.01, 9.99, 4.16], [4.04, 3.04, 0.76], [1.53, 0.3, 3.31], [1.22, 8.56, 1.32], [9.26, 10.23, 1.09], [2.06, 8.21, 4.3], [6.89, 7.88, 1.85], [9.09, 7.2, 10.38], [7.42, 9.71, 9.05], [7.59, 5.03, 4.93], [1.98, 5.44, 5.64], [9.72, 8.53, 3.64], [1.4, 5.29, 0.09], [1.73, 3.54, 2.97], [4.17, 9.55, 0.93], [5.0, 6.93, 4.89]], "Lu": [[10.53, 3.02, 5.39], [9.86, 7.6, 6.6], [9.98, 4.63, 8.46], [4.24, 6.61, 9.64]], "N": [[8.56, 7.97, 8.48], [6.12, 2.54, 8.08], [3.06, 2.17, 9.95], [8.3, 6.37, 1.42], [5.71, 5.14, 8.72], [8.12, 9.3, 2.72], [6.4, 0.61, 4.85], [6.36, 3.37, 5.49], [1.24, 10.4, 5.16], [2.77, 9.4, 2.61], [8.62, 4.07, 3.34], [8.03, 0.4, 10.45], [9.05, 1.41, 5.63], [6.05, 10.69, 7.76], [3.6, 2.58, 7.12], [0.33, 2.07, 3.44], [2.3, 9.96, 10.75], [2.44, 6.94, 0.61], [9.31, 9.46, 5.39], [0.18, 4.28, 1.53], [10.81, 10.02, 2.49], [3.68, 0.75, 4.41], [6.18, 5.76, 3.45], [0.66, 4.7, 4.25], [0.47, 7.37, 2.86], [0.85, 4.48, 7.05], [10.4, 1.23, 0.57], [5.05, 7.72, 0.67], [3.15, 6.54, 3.86], [3.26, 10.63, 7.78]], "O": [[8.77, 0.15, 7.98], [2.55, 1.79, 1.74], [0.24, 9.08, 7.6], [5.86, 8.01, 8.6], [5.27, 8.15, 3.2], [5.24, 10.73, 10.45], [8.64, 2.94, 8.58], [8.24, 1.08, 2.32], [2.7, 4.88, 9.42], [7.88, 3.19, 0.67], [0.86, 1.76, 6.72], [3.89, 5.66, 6.33], [3.64, 8.77, 5.45], [2.89, 4.52, 1.52], [0.34, 3.08, 9.51], [5.54, 10.53, 2.14], [9.07, 6.71, 4.46], [5.94, 8.69, 5.68], [1.03, 7.2, 5.76], [8.18, 5.47, 9.54], [7.7, 8.71, 0.12], [5.29, 4.85, 0.82], [10.78, 6.14, 9.85], [5.44, 2.47, 2.25], [0.58, 0.43, 9.02], [6.35, 6.09, 6.19], [3.34, 3.55, 4.25], [8.75, 5.49, 6.81], [10.37, 8.75, 0.1], [3.21, 8.03, 8.42], [5.63, 2.37, 10.52]]}}, "density": {"method": "The volume that VASP's r²SCAN+rVV10 gave after the learned potential's quench.", "known_error": "It was 4% from the measured density (root mean square) in 45 oxide glasses and dense films.", "g_per_cm3": 10.2}, "thermal_conductivity": {"method": "Calculated by the harmonic theory of Allen and Feldman, in r²SCAN+rVV10 without spin, by our plane-wave PAW DFT code. That relaxed the cell's atoms again at its volume, to 0.003 eV/Å, and found its force constants by perturbation theory, at 500 eV and Γ. They were interpolated to 4×4×4 wavevectors, with the long-ranged forces of the Born charges. A mode's diffusivity sums its couplings to the others by the heat flux, and we gave that sum's delta function a Gaussian's standard deviation of 1.1 meV, which is four spacings of the lower half of the modes. The modes have Bose–Einstein statistics, and the structure is frozen at every temperature. Anharmonicity, the long free paths of sound waves, any electrons' heat and a film's interfaces are left out.", "known_error": "It usually reads low, and it failed its check on films. For about 55 bulk oxide glasses at room temperature, it gave a median 0.8 of the measured value, and 0.65 to 1.1 for eight in ten. About a quarter of those were measured as diffusivities, which we multiplied by our own heat capacities. For 19 oxide and nitride films the median was 0.8 too, but that range was 0.5 to 1.6, and it predicted the changes between one laboratory's films no better than assuming none. In–Zn and In–Ga–Zn oxides read 0.45 to 0.75, and no oxide of Hf or Zr could be checked. Other temperatures are nearly unchecked, and the cold values can be much lower still, as Si₃N₄'s was at 100 K.", "at_300_k_w_per_m_k": 0.83, "along_x_y_and_z_at_300_k_w_per_m_k": [0.853, 0.828, 0.809], "by_temperature_w_per_m_k": {"100 K": 0.427, "150 K": 0.571, "200 K": 0.684, "250 K": 0.769, "300 K": 0.83, "400 K": 0.908, "500 K": 0.951, "600 K": 0.977}}, "dielectric_response": {"method": "Perturbation theory in r²SCAN+rVV10 by our DFT code, on a shifted 2×2×2 mesh, with the ions' part from the harmonic modes at Γ. One soft mode can dominate that part in a cell.", "known_error": "These weren't themselves checked against measurements. In 356 oxide cells both constants were a median 2% above those of a method in VASP, whose static constant erred by about 25% against measured oxides. That one was 1.6 to 1.8 times too high for five of nine films with much La or Zr, and only 0.4 to 0.6 of the four highest measured constants, those of Nb₂O₅, SrTa₂O₆, LaLuO₃ and a bismuth borate.", "electronic_dielectric_constant": 5.95, "static_dielectric_constant": 25.6, "mean_born_charges_e": {"Hf": 4.83, "Lu": 3.86, "N": -3.34, "O": -2.73}}, "notes_on_the_results": {"remarks": ["1 of the 6 melts showed Bragg peaks at first, and ended amorphous only when cooled again, faster."]}, "run_times": ["r²SCAN+rVV10 relaxation, perturbation theory with a field and Allen–Feldman sums in our DFT code (100 atoms): 922 s on 16 vCPUs (AMD EPYC)."]}